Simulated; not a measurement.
{"formula": "KClO4", "space_group": "F-43m", "property": "large polarons", "method": {"name": "r²SCAN, by Fröhlich's model and Feynman's solution of it, from the band masses, the Born charges and the vibrations at Γ", "program": "dft", "known_error": "In our tests on six simple semiconductors and halides, the electrons' coupling lay within 20% of the value that follows from measurements in five (listed by Devreese, arXiv:cond-mat/0004497) and was half of it in CuCl (whose measured phonon we took from memory), and holes, edges of d or f bands and compounds of Pb, Bi or Po weren't tested."}, "notes": ["Masses are in electron masses, at the polar phonons' energy from each band edge, and α is the Fröhlich coupling. The model leaves out short-range forces, which can trap a carrier whatever its α.", "The remaining notes are on the crystal's structure and ground state.", "A real form can lie above another if it is made at high pressure or temperature. DFT can also misrank two forms, as r²SCAN puts rutile above anatase, and hcp Co above bcc.", "The gap in r²SCAN is typically 20 to 30% too narrow, by our tests."], "caution": "Some of these results are doubtful; see the notes after them.", "structure": {"cell": {"a": 7.459}, "sites": [["K", "4a", 0, 0, 0], ["Cl", "4b", 0.5, 0.5, 0.5], ["O", "16e", 0.3877, 0.3877, 0.3877]], "relaxed_in": "r²SCAN", "starting_structure": "a calculated one from the Materials Project"}, "values": {"electron_frohlich_coupling": null, "electron_polaron_binding_meV": null, "electron_polaron_mass_m_e": null, "hole_frohlich_coupling": null, "hole_polaron_binding_meV": null, "hole_polaron_mass_m_e": null, "mean_longitudinal_polar_phonon_meV": null}, "ground_state": {"method": "r²SCAN", "program": "dft", "energy_above_hull_meV_per_atom": 86, "magnetic_order": "none"}, "notes_on_the_results": {"notes": ["A vibration at Γ is imaginary, at 90i cm⁻¹, so the crystal would distort. That vibration's kinetic energy is 100% O.", "ε∞ is 2.04. What follows is for the undistorted crystal, and leaves out any vibration that stays imaginary with the long wave's own field. By the others, 1/ε∞ − 1/ε₀, as a mean over directions, is 0.364. The longitudinal polar modes that screen most lie between 16 and 145 meV. One mean stands for them only roughly. Of all this, only ε∞ counts as a value.", "Electrons, at Γ: the conductivity mass is 0.62, and α uses ⟨√m⟩² = 0.62. Summed over the polar modes, α is 7.52, and with a mean phonon of 23 meV the length √(ħ/2mω) is 16.3 Å. The polaron is bound by 207 meV, and its mass is 14. The polaron's binding and mass are unsure, since so strongly coupled a carrier may well trap itself and hop, which a large polaron's model doesn't describe. None of these numbers for the electrons counts as a value, since the crystal would distort.", "Holes, at L: the conductivity mass is 3.1, and α uses ⟨√m⟩² = 3.9. Summed over the polar modes, α is 18.92, and with a mean phonon of 23 meV the length √(ħ/2mω) is 6.5 Å. The polaron is bound by 947 meV, and its mass is 27000. With the band's anisotropy, the coupling is taken to add to the polaron's mass as α = 26.18 would in a round band. By direction and band, the masses run from about 2.0 to 29 or more, so one mass stands for them only roughly. The polaron's binding and mass are unsure, since so strongly coupled a carrier may well trap itself and hop, which a large polaron's model doesn't describe. None of these numbers for the holes counts as a value, since the crystal would distort.", "The remaining notes are on the crystal's structure and ground state.", "Another structure of this formula, a measured one (COD 9011079) in space group Pnma, lies 58 meV per atom below the crystal."]}, "run_times": {"this_property": ["r²SCAN DFPT Γ-point phonons, permittivity and Born charges with their ground state (6 atoms, 5×5×5 k-mesh, further k-points of its own for the field's response): 10 s on 4 vCPUs (AMD EPYC).", "r²SCAN single point with band energies, 2 runs (6 atoms, 5×5×5 k-mesh): 5 s (bands at 49 k-points) and 5 s (bands at 35 k-points) on 4 vCPUs (AMD EPYC).", "Together these used 80 vCPU-seconds."]}}